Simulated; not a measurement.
{"formula": "Rb2K3NaI6", "space_group": "C2/m", "property": "relaxed structure and formation energy", "method": {"name": "r²SCAN+rVV10", "program": "our DFT code"}, "notes": ["A learned potential took the relaxation's first steps, and DFT finished it. No distortion of lower symmetry was looked for, except any that an order of spins or orbitals brings, so the crystal may be unstable against one.", "The values with spin–orbit coupling rest on a further run, with no atom moved. All the others leave it out. In our tests on six compounds, our DFT code and VASP differed by 0.01 eV per atom on average in the coupling's effect on the formation energy.", "The hull is built from a list of measured and predicted phases of these elements, in the same method. Most of those were relaxed by a learned potential and then loosely by DFT, which in a few left the potential's cell as it was.", "A label such as K1 counts that element's sites, in the structure's order.", "The formation energy is relative to bcc Rb, bcc K, bcc Na and solid I₂.", "Our list of phases has no other structure of this formula, so none was compared.", "The gap of a halide in r²SCAN+rVV10 is typically 25 to 35% too narrow, by our tests.", "With spin–orbit coupling a gap in r²SCAN+rVV10 is usually too narrow, so it needn't be nearer the real one than the gap without."], "values": {"formation_energy_eV_per_atom": -1.647, "energy_above_hull_meV_per_atom": 15, "cohesive_energy_eV_per_atom": 2.84, "band_gap_eV": 4.39, "gap_is_direct": true, "least_direct_gap_eV": 4.39, "density_g_per_cm3": 3.44, "volume_Å3_per_atom": 43.19, "magnetic_order": "none", "formation_energy_with_spin_orbit_eV_per_atom": -1.633, "band_gap_with_spin_orbit_eV": 4.08, "least_direct_gap_with_spin_orbit_eV": 4.08, "dimensions_of_bonding": 3, "is_polar": false, "nearest_neighbours_Å": {"Na–I": 3.35, "K–I": 3.45, "Rb–I": 3.58}, "neighbours": {"Rb": "6 I (4 at 3.58 and 2 at 3.59 Å) [RbI₆ octahedron, angles 84 to 93°]", "K1": "6 I (4 at 3.45 and 2 at 3.67 Å) [KI₆ octahedron, angles 85 to 95°]", "K2": "6 I (2 at 3.45, 2 at 3.49 and 2 at 3.59 Å) [KI₆ octahedron, angles 84 to 93°]", "Na": "6 I (2 at 3.35 and 4 at 3.36 Å) [NaI₆ octahedron]", "I1": "1 Na at 3.35 Å, 3 K (2 at 3.49 and 1 at 3.67 Å) and 2 Rb at 3.58 Å", "I2": "1 Na at 3.36 Å, 3 K (2 at 3.45 and 1 at 3.59 Å) and 2 Rb at 3.58 and 3.59 Å"}, "lowest_mixture_of_other_formulas": [{"formula": "KI", "space_group": "Fm-3m", "share_of_atoms": 0.5, "formation_energy_eV_per_atom": -1.693, "structure_is_from": "the Materials Project"}, {"formula": "RbI", "space_group": "Fm-3m", "share_of_atoms": 0.333, "formation_energy_eV_per_atom": -1.71, "structure_is_from": "the Materials Project"}, {"formula": "NaI", "space_group": "Fm-3m", "share_of_atoms": 0.167, "formation_energy_eV_per_atom": -1.472, "structure_is_from": "the Materials Project"}], "energy_above_that_mixture_meV_per_atom": 15}, "structure": {"cell": {"a": 8.62, "b": 14.911, "c": 8.564, "beta": 109.67}, "sites": [["Rb", "4g", 0, 0.1651, 0], ["K", "2c", 0, 0, 0.5], ["K", "4h", 0, 0.3274, 0.5], ["Na", "2b", 0, 0.5, 0], ["I", "4i", 0.2731, 0, 0.2504], ["I", "8j", 0.2389, 0.3433, 0.2485]], "relaxed_in": "r²SCAN+rVV10", "before_relaxation": {"source": "a calculated one from the Alexandria database", "space_group": "C2/m", "cell": {"a": 8.8, "b": 15.286, "c": 8.747, "beta": 109.79}, "sites": [["Rb", "4g", 0, 0.1665, 0], ["K", "2c", 0, 0, 0.5], ["K", "4h", 0, 0.3291, 0.5], ["Na", "2b", 0, 0.5, 0], ["I", "4i", 0.273, 0, 0.2466], ["I", "8j", 0.2398, 0.3435, 0.2497]]}}, "notes_on_the_results": {"notes": ["No moments survive from a start with parallel spins.", "The band gap is direct, at Γ."], "on_the_method": {"known_error": "On compounds with a large volume per atom in our tests, it missed measured formation enthalpies by 0.06 eV per atom and volumes by 1.7% on average. Its competing phases and elements may have used any of our builds. Put on one zero, their energies agreed within 0.13 meV per atom in nine of ten, but about one magnetic run in fifty ended in another state."}}, "run_times": {"relaxation_and_ground_state": ["The learned potential PET-MAD, first guess at the structure, which DFT may not use (12 atoms): 9 s on 4 vCPUs (AMD EPYC).", "Our DFT code, r²SCAN+rVV10 single point (12 atoms, 3×3×3 k-mesh, spin-polarised): 5 s on 16 vCPUs (AMD EPYC).", "Our DFT code, r²SCAN+rVV10 single point (12 atoms, 18 k-points): 12 s on 4 vCPUs (Intel Xeon).", "Our DFT code, r²SCAN+rVV10 relaxation, 2 runs (12 atoms): 8 s (3×3×3 k-mesh, 5 steps) and 18 s (100 k-points, 2 steps) on 16 vCPUs.", "Our DFT code, r²SCAN+rVV10 single point with band energies (12 atoms, 3×3×3 k-mesh, bands at 75 k-points): 21 s on 16 vCPUs (Intel Xeon).", "Our DFT code, r²SCAN+rVV10 single point with band energies (12 atoms, 3×3×3 k-mesh, bands at 5 k-points): 18 s on 4 vCPUs (Intel Xeon).", "Our DFT code, r²SCAN+rVV10+SOC single point with band energies, 2 runs (12 atoms, 18 k-points): 7 s (bands at 9 k-points) and 8 s (with a search for the band edges over many further k-points) on 16 vCPUs (AMD EPYC).", "Together these used 20 vCPU-minutes."]}}